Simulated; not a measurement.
{"formula": "PbMn2SnO8", "space_group": "Cmmm", "property": "refractive index and optical absorption", "method": {"name": "r²SCAN+U by independent particles, moved to HSE06's gap, without excitons, local fields, phonons or spin–orbit coupling", "program": "dft", "known_error": "We have no test on magnets, and in our tests on 54 other crystals with direct gaps over 1.2 eV, it missed the refractive index measured below the gap by 3% on average."}, "notes": ["In a magnet one shift for all transitions is crude, and those within an ion's own shell, which colour many such crystals, are missing. If p, d or f levels of Pb form a band edge, spin–orbit coupling mixes them, which can brighten a weak or forbidden transition, though not one that parity forbids, and can shrink the spread between polarisations.", "The onsets share the error of HSE06's gap. In our tests on 44 magnetic insulators of 3d metals, HSE06 missed the measured gap, mostly an edge of absorption, by 0.7 eV on average, and was usually too wide.", "The remaining notes are on the crystal's structure and ground state.", "In our tests on oxides, the gap in r²SCAN with a U missed measured ones by 0.5 eV on average, and was about as often too wide as too narrow.", "r²SCAN+U can choose the wrong magnetic order, or give one to a crystal that really has none."], "caution": "Some of these results are doubtful; see the notes after them.", "structure": {"cell": {"a": 6.503, "b": 6.615, "c": 6.215}, "sites": [["Pb", "2a", 0, 0, 0], ["Mn", "4l", 0, 0.5, 0.2541], ["Sn", "2d", 0, 0, 0.5], ["O", "4i", 0, 0.3263, 0], ["O", "4j", 0, 0.3183, 0.5], ["O", "8o", 0.2103, 0, 0.2603]], "relaxed_in": "r²SCAN+U (U = 1.7 eV on Mn)", "starting_structure": "a calculated one from the Open Quantum Materials Database"}, "values": {"refractive_index_at_long_wavelengths": 2.5, "electronic_permittivity": 6.27, "refractive_index_at_589_nm": 2.74, "refractive_index_at_589_nm_by_polarisation": {"along a": 2.65, "along b": 2.63, "along c": 2.93}, "birefringence_at_long_wavelengths": 0.257, "birefringence_at_589_nm": 0.301, "abbe_number": null, "onset_of_direct_absorption_at_1_per_μm_eV": 2.55, "onset_above_band_gap_eV": 0.72, "onset_of_direct_absorption_at_10_per_μm_eV": 3.1, "direct_absorption_at_589_nm_per_μm": 0.089, "efficiency_of_an_ideal_solar_cell_0.5_μm_thick_by_direct_absorption_percent": 9.9}, "ground_state": {"method": "r²SCAN+U", "program": "dft", "energy_above_hull_meV_per_atom": 97, "magnetic_order": "antiferromagnetic"}, "notes_on_the_results": {"notes": ["Every transition is moved up by 0.89 eV, which makes the least direct gap 2.03 eV, as in HSE06. The band gap in HSE06 is 1.83 eV, and without phonons nothing is absorbed between the two.", "The transition across r²SCAN+U's least direct gap is weak: its Kane energy 2|p|²/m is 0.03 eV, as a mean over polarisations (0.03 along a, 0.05 along b and 0.00 along c). That is summed over the 2 transitions within about 0.03 eV of the lowest. The first transition at that point whose mean Kane energy is 1 eV or more lies 1.11 eV higher.", "Direct absorption that is under 1 per μm, but can still matter in a thick piece, begins at the least direct gap of 2.03 eV.", "Some polarisation reaches 1 per μm at 2.44 eV, and at 2.67 eV all of them do, a spread of 0.23 eV. By axis, it is first reached at 2.51 eV along a, 2.44 eV along b and 2.67 eV along c.", "Up to 9 eV, the mean ε₂, smoothed by 0.1 eV, has peaks of 7.2 at 3.5 eV and 7.8 at 5.4 eV.", "Light of 589 nm lies above the direct gap, so the index there is the real part of a complex one, which we haven't tested and which can change fast with the wavelength. The mean index rises by 0.2588 from 656 to 486 nm, for an Abbe number of 6.7, which doesn't count, since the crystal absorbs at or near those wavelengths.", "Sunlight (AM1.5G) offers 18.8 mA/cm² above the band gap of 1.83 eV, of which a film 500 nm thick on a mirror, with no reflection at its front, absorbs 7.2 by direct transitions. With only the radiative loss of a perfect absorber with that gap, a film's efficiency would be 9.9%.", "The order of its spins splits polarisations that the given structure makes alike, so the spread of the onsets is unsure, and the birefringence may owe something to that order."]}, "run_times": {"this_property": ["HSE06 single point with band energies (24 atoms, 30 k-points, bands at 4 k-points, spin-polarised): 55 s on 16 vCPUs (Intel Xeon).", "r²SCAN+U single point with independent-particle optics (24 atoms, 320 k-points, 160-point k-mesh for the optics, 189 bands, k·p interpolation between the k-points, spin-polarised): 4.0 min on 16 vCPUs (Intel Xeon).", "r²SCAN+U single point with independent-particle optics (24 atoms, 320 k-points, 1 k-point for the optics, 50 empty bands, spin-polarised): 97 s on 16 vCPUs (Intel Xeon).", "Together these used 1.7 vCPU-hours."]}}